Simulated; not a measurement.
{"formula": "YbAu", "space_group": "Pnma", "property": "Bader charges", "method": {"name": "r²SCAN, with Bader's analysis of the density", "program": "our DFT code", "known_error": "In our tests on over 100 crystals, our DFT code's and VASP's mean charges of an element differed by 0.01 e in the median, and by about 0.3 e at most, in perchlorates, where our DFT code's match a calculation with all the electrons."}, "notes": ["A Bader charge is not an oxidation state: in a salt it's usually smaller, and in an alloy it also counts how the atoms share the space.", "Our own script averages the atoms' charges, and gives any maximum of the density on a bond between two like atoms of a non-metal or metalloid to those atoms.", "Electrons between the atoms, as in an electride, count as an atom's unless the density has a maximum there.", "The values leave out spin–orbit coupling.", "The remaining notes are on the crystal's structure and ground state.", "r²SCAN binds trivalent Yb too weakly, by about 0.6 eV for each Yb atom beyond its usual error, and divalent YbCl₂ by 0.4, in our tests against measurement. It also puts Yb's filled 4f levels too high, which narrows the gap of a compound of divalent Yb or closes it."], "caution": "The crystal's structure or ground state is in some doubt; see the notes after the results.", "values": {"mean_charges_e": {"Yb": 1.4, "Au": -1.4}, "mean_basin_volumes_Å3": {"Yb": 17.3, "Au": 30.6}}, "structure": {"cell": {"a": 7.293, "b": 4.549, "c": 5.777}, "sites": [["Yb", "4c", 0.181, 0.25, 0.1402], ["Au", "4c", 0.0423, 0.25, 0.6497]], "relaxed_in": "r²SCAN", "starting_structure": "a calculated one from the Materials Project"}, "ground_state": {"method": "r²SCAN", "program": "our DFT code", "energy_above_hull_meV_per_atom": 0, "magnetic_order": "none"}, "notes_on_the_results": {"notes": ["The remaining notes are on the crystal's structure and ground state.", "Spin–orbit coupling takes the ground state's density of states at the Fermi level from 0.79 to 2.60 per eV per atom. So large a change may come from a sharp peak, and is then unreliable."]}, "run_times": {"this_property": ["Our DFT code, r²SCAN single point with Bader charges (8 atoms, 480 k-points): 45 s on 4 vCPUs (AMD EPYC)."]}}